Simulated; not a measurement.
{"property": "adsorption energy", "adsorbate": "W(CO)6", "adsorbate_name": "hexacarbonyltungsten", "adsorbate_formula": "C6O6W", "surface": "bare W(110)", "series": ["Adsorption of the metal carbonyls on bare W(110), changing the metal", "Adsorption of compounds of W on bare W(110), changing the ligands", "Adsorption of W(CO)6 on the close-packed faces of bare metals, changing the metal", "Adsorption of W(CO)6 on the metals, nitrides and oxides that meet in selective deposition, changing the surface"], "definition": "The energy of the slab with one adsorbate, less those of the relaxed clean slab and the free adsorbate, so that a negative one means binding. It has no zero-point, thermal or spin–orbit term.", "method": "Plane-wave PAW DFT, with a dipole correction and Gaussian smearing of 0.2 eV, extrapolated to none. r²SCAN+rVV10 relaxed the slabs at a cutoff of 570 eV with a Γ-centred 3×3 mesh. rev-vdW-DF2 and vdW-DF2 each relaxed the lowest structure and its references again, with no search of its own (so a looser form may be lower in it) and with the slab scaled to its own lattice, at 510 eV (570 for vdW-DF2). The free adsorbate is in a box, at Γ with 0.01 eV of smearing, relaxed from a conformer that the learned potential OrbMol chose. The DFT code's cutoffs are the middle of a smooth edge, and its single points have its search for lower electronic states. The slab's runs have no spin, and that with the adsorbate was tested for a magnetic state.", "slab": "The slab was cut from the bulk crystal, with 4 atomic layers. The lowest 2 are held at the bulk's places. Its cell has 64 W, and one adsorbate on one side, which is 0.88 per nm².", "search": "The learned potential PET-MAD with D3 and another learned potential proposed poses from 240 starts and 64 further moves. DFT took a few steps in 12 trials, and went on to relax 4. The search was for the whole molecule, and didn't look for its reactions, whose products may lie much lower. Starts were put in contact, so a barrier may lie between the gas and a structure here.", "known_errors": "Against 16 measured energies of NH₃ and small organic molecules on Cu, Ag, Au and Pt, r²SCAN+rVV10 failed our check. It missed them by 0.22 eV on average (31% of their mean), always binding too strongly, and changes between like cases by 0.22 eV (42%). The other methods' errors in the energies were 11% in rev-vdW-DF2, 34% in vdW-DF2 and 55% in RPBE (4 cases). None of those adsorbates had W. Against the RPA on its own structures, on Cu, Ru, Mo and TiN, r²SCAN+rVV10 bound molecules more strongly by 0.42 eV on average (44%, in 38 cases), and atoms and radicals by 0.45 eV (12%, in 17). rev-vdW-DF2 did so by 21% and 13%. In 70 random cases, two searches that were at least as thorough as this one differed by over 0.05 eV in five (by up to 1.2 eV, or about 50%), and in a sixth only one of them found a minimum with the molecule whole. So a lower structure is missed in a few per cent or more. In 25 cases, 1.3 to 2 times the area moved the energy by 0.02 eV on average (1%), and 0.19 at most. On ten metallic faces two more held layers moved CO's and O's energies by 0.06 eV on average (2%), and by 0.13 at most.", "doubts": ["Some of these results are doubtful; see the notes after them."], "adsorption_energy_eV": {"r²SCAN+rVV10": -5.54, "rev-vdW-DF2": -4.84, "vdW-DF2": null}, "why_null": {"vdW-DF2": "It didn't keep this form in that functional. It is split into C5O5W (bonded to the surface's W) and CO (bonded to the surface's W). Within the adsorbate 1 W–C bond opened."}, "agreement": "The 2 functionals agree on the sign. They span 0.70 eV, or 13% of r²SCAN+rVV10's value.", "lower_product_from_another_start": {"about": "So in r²SCAN+rVV10 the whole adsorbate is at best metastable. The barrier to this wasn't calculated and may be high, and other products may lie lower.", "binding": "It is split into C5O5W (bonded to the surface's W) and CO (bonded to the surface's W). Within the adsorbate 1 W–C bond opened.", "energy_from_the_same_zero_eV": {"r²SCAN+rVV10": -5.89, "rev-vdW-DF2": -5.13, "vdW-DF2": -2.89}}, "in_r²SCAN+rVV10": {"geometry": {"about": "A bond here is a distance within 0.4 Å of the sum of two covalent radii, or 0.3 Å with H.", "binding": "Its W is bonded to 1 W of the surface; 3 of its C are each bonded to 3 W of the surface; 2 of its O are each bonded to 2 W of the surface; 1 of its O is bonded to 1 W of the surface.", "bonds_to_the_surface": {"adsorbate W (which had bonds to 6 C) to surface W": {"ang": [2.71], "bond_index_ICOBI": [0.4]}, "adsorbate C (which had bonds to 1 O and 1 W) to surface W": {"ang": [2.02, 2.05, 2.08, 2.23, 2.26, 2.27, 2.29, 2.36, 2.65], "bond_index_ICOBI": [0.81, 0.73, 0.66, 0.51, 0.32, 0.46, 0.29, 0.23, 0.2]}, "adsorbate O (which had bonds to 1 C) to surface W": {"ang": [2.1, 2.1, 2.14, 2.31, 2.37], "bond_index_ICOBI": [0.41, 0.4, 0.4, 0.31, 0.28]}}, "height_of_its_lowest_C_over_the_outermost_W_ang": 1.31, "its_most_changed_bonds_free_and_adsorbed_ang": {"W–C": [[2.048, 2.587], [2.048, 2.306], [2.048, 2.23], [2.048, 2.004]], "C–O": [[1.142, 1.382], [1.142, 1.382], [1.142, 1.269], [1.142, 1.143]]}, "largest_move_in_the_slab_but_for_H_ang": {"W": 0.16}, "shortest_distance_to_its_periodic_images_ang": 4.49}, "parts_of_the_energy_eV": {"straining_the_slab": 0.82, "straining_the_adsorbate": 7.41, "between_its_periodic_images_without_the_slab": -0.01, "joining_the_two_in_those_shapes": -13.76}, "rVV10's_term_within_the_whole_eV": -1.12, "bader_charges_e": {"net_on_the_adsorbate's_atoms": -3.45, "at_its_closest_bonds_before_and_after": {"adsorbate W (which had bonds to 6 C)": [1.63, 1.38], "adsorbate O (which had bonds to 1 C)": [-1.17, -1.11], "adsorbate C (which had bonds to 1 O and 1 W)": [0.9, -0.37], "surface W": [-0.06, 0.53]}}, "dipole_of_the_free_adsorbate_debye": 0.0, "work_function_clean_and_covered_eV": [4.99, 5.11], "d_band_centre_of_the_clean_site_from_the_fermi_level_eV": {"W": 0.0}, "other_relaxed_structures": [{"binding": "3 of its C are each bonded to 3 W of the surface; 1 of its O is bonded to 1 W of the surface; 2 of its O are each bonded to 2 W of the surface.", "closest_bonds": ["adsorbate C (which had bonds to 1 O and 1 W) to surface W, 2.13 Å", "adsorbate C (which had bonds to 1 O and 1 W) to surface W, 2.15 Å"], "energy_from_the_same_zero_eV": -5.18}], "structure": {"about": "In Å, from the slab's nearest atom, with z along the outward normal.", "cell_ang": [[10.951, 0.0, 0.0], [-3.65, 10.325, 0.0], [0.0, 0.0, 28.0]], "adsorbate": ["W 1.85 -1.61 2.29", "C 0.61 -2.70 3.48", "O -0.07 -3.33 4.14", "C -0.55 -1.42 1.32", "O -1.85 -1.53 1.76", "C 2.44 -3.62 1.32", "O 2.81 -4.89 1.72", "C 1.36 0.07 3.31", "O 1.10 1.02 3.90", "C 3.31 -2.18 3.54", "O 4.16 -2.51 4.22", "C 3.70 -0.53 1.67", "O 4.82 -0.22 2.18"], "nearest_atoms_of_the_slab": ["W 0.00 0.00 0.00", "W 3.59 -2.57 -0.02", "W 2.64 0.01 -0.03", "W -1.92 -2.74 0.04", "W 1.65 -5.28 0.01", "W 5.44 -0.10 0.13", "W 0.76 -2.74 0.08", "W 4.42 -5.24 0.11", "W -2.83 -0.13 0.11", "W 2.65 -7.86 -0.03", "W 2.62 -3.94 -2.18", "W -1.00 -1.38 -2.17", "W -4.69 -2.69 -0.04", "W 4.46 2.53 -0.06"]}}, "as_the_other_functionals_relaxed_it": {"rev-vdW-DF2": {"lattice_longer_by_percent": 0.3, "bond_from_its_W_to_W_ang": 2.72}}, "orbital_levels_from_the_vacuum_eV": {"about": "An empty level within 1.2 eV of the vacuum is left out.", "r²SCAN+rVV10": {"free_adsorbate": {"highest_filled": -6.6, "lowest_empty": -2.74}}}, "notes_on_the_results": {"doubts": ["It counts as whole, but has 1 W–C bond stretched by over 18%, and so has gone part of the way to a reaction."]}, "runs_below": "They are those on the slab with its adsorbate, and any that ran out of memory. The references' had like inputs, and are left out with their warnings. The first steps were stopped after six on purpose, which the DFT code can call a failure.", "run_times": ["relaxations with a learned potential, and not DFT (77 atoms): 49 s on one shared H100.", "search for poses with the learned potential PET-MAD-S 1.6.0 and D3 (77 atoms): 1,035 s on 16 vCPUs (AMD EPYC).", "r²SCAN+rVV10 first steps from several poses in the DFT code, 4 runs (77 atoms): 743 to 2,950 s each on 8 vCPUs (AMD EPYC, Intel Xeon).", "r²SCAN+rVV10 relaxation, 4 runs (77 atoms): 931 to 1,530 s each on 8 vCPUs (Intel Xeon).", "r²SCAN+rVV10 single point (77 atoms): 1,239 s on 16 vCPUs (AMD EPYC).", "r²SCAN+rVV10 single point, 2 runs (77 atoms): 516 to 662 s each on 8 vCPUs (AMD EPYC).", "run in the DFT code that needed more memory: 329 s on 8 vCPUs (AMD EPYC).", "rev-vdW-DF2 relaxation, 2 runs (77 atoms): 594 to 863 s each on 8 vCPUs (AMD EPYC).", "rev-vdW-DF2 single point, 2 runs (77 atoms): 146 to 196 s each on 8 vCPUs (AMD EPYC).", "vdW-DF2 relaxation, 2 runs (77 atoms): 1,742 to 1,779 s each on 8 vCPUs (AMD EPYC).", "vdW-DF2 single point, 2 runs (77 atoms): 104 to 134 s each on 16 vCPUs (AMD EPYC, Intel Xeon)."]}